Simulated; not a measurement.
{"formula": "CaMn2B6", "space_group": "Immm", "property": "altermagnetism and spin splitting", "method": {"name": "r²SCAN", "program": "dft", "known_error": "Its classing of a given order agreed with a second analysis for all 137 antiferromagnets in our tests, so it is as sure as the calculated order and structure."}, "notes": ["The remaining notes are on the crystal's structure and ground state.", "r²SCAN can give a metal moments that are too large, or that the real one lacks, and can choose the wrong order."], "values": {"is_altermagnet": false, "largest_spin_moment_within_a_sphere_μB": 2.09}, "structure": {"cell": {"a": 3.066, "b": 6.56, "c": 8.244}, "sites": [["Ca", "2a", 0, 0, 0], ["Mn", "4j", 0.5, 0, 0.3417], ["B", "4h", 0, 0.1368, 0.5], ["B", "8l", 0, 0.2327, 0.3024]], "relaxed_in": "r²SCAN", "starting_structure": "a calculated one from the Open Quantum Materials Database"}, "ground_state": {"method": "r²SCAN", "program": "dft", "energy_above_hull_meV_per_atom": 11, "magnetic_order": "antiferromagnetic"}, "notes_on_the_results": {"notes": ["In the calculated order, spins are parallel out to 3.07 Å, and opposed in all of the Mn–Mn pairs at 3.92 Å and in none at 4.03 Å. The real crystal's pattern can be another.", "It isn't an altermagnet, since a translation takes one spin's atoms to the other's, which makes the two spins' bands the same at every k-point. None of the orders that were searched is one."]}}